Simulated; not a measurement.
{"formula": "CaSi2", "space_group": "R-3m", "property": "electric field gradients and quadrupole couplings", "method": {"name": "r²SCAN", "program": "dft", "known_error": "In our tests on 74 crystals, 83 quadrupole couplings of various elements lay typically 10% from the measured ones, and within 25% four times in five, though small ones can be far off."}, "notes": ["The gradients are for atoms at rest. Vzz is the tensor's principal value of largest size. A coupling is the size of eQVzz/h, for the isotope's tabulated quadrupole moment Q (Stone, IAEA, INDC(NDS)-0833, 2021). A site's number counts its element's sites in the structure's order."], "caution": "Some of these results are doubtful; see the notes after them.", "structure": {"cell": {"a": 3.867, "c": 30.373}, "sites": [["Ca", "6c", 0, 0, 0.0802], ["Si", "6c", 0, 0, 0.1824], ["Si", "6c", 0, 0, 0.3468]], "relaxed_in": "r²SCAN", "starting_structure": "a calculated one from the Materials Project"}, "values": {"sites": {"Ca": {"Vzz_1e21_V_per_m2": -0.08, "asymmetry": 0.0, "Vzz_axis": "along c (towards a neighbouring Si)", "isotope": "43Ca", "quadrupole_coupling_size_MHz": 0.08, "highest_NQR_line_MHz": 0.017}, "Si1": {"Vzz_1e21_V_per_m2": -3.13, "asymmetry": 0.0}, "Si2": {"Vzz_1e21_V_per_m2": -1.9, "asymmetry": 0.0}}}, "ground_state": {"method": "r²SCAN", "program": "dft", "energy_above_hull_meV_per_atom": 0, "magnetic_order": "none"}, "notes_on_the_results": {"notes": ["At Si1 and Si2, a coarser mesh of k-points may change the gradient by up to a quarter, or by 0.04 × 10²¹ V/m² where it is small."]}, "run_times": {"this_property": ["r²SCAN single point with electric field gradients (6 atoms, 3,456 k-points): 6 s on 16 vCPUs (AMD EPYC).", "r²SCAN single point with electric field gradients (6 atoms, 2,000 k-points): 9 s on 4 vCPUs (AMD EPYC).", "Together these used 2.2 vCPU-minutes."]}}